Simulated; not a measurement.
{"formula": "Ce2Zr2O7", "space_group": "Fd-3m", "property": "a calculation that gave no result", "of": {"calculation": "a slab", "settings": {"faces": 3, "most_electrons": 3000, "hybrid_electrons": 1650, "states": true, "thickness": 12, "hybrid": true}, "face": "(3 3 1)", "cut": "2 of 2"}, "method": {"name": "a slab, for the crystal as relaxed in r²SCAN+U (U = 1 eV on Ce)", "program": "dft"}, "notes": ["The remaining notes are on the crystal's structure and ground state.", "In our tests on UO₂, CeO₂ and CeF₃, the gap in r²SCAN+U was about 1 to 3 eV too narrow (against the measured gaps in Chen and Kaltsoyannis, J. Phys. Chem. C 126, 11426, 2022; Lukens et al., Chemical Science, 2023; and Itoh et al., Journal of Luminescence, 2009).", "r²SCAN+U can choose the wrong magnetic order, or give one to a crystal that really has none."], "caution": "The crystal's structure or ground state is in some doubt; see the notes after the results.", "structure": {"origin_choice": 2, "cell": {"a": 10.756}, "sites": [["Ce", "16c", 0, 0, 0], ["Zr", "16d", 0.5, 0.5, 0.5], ["O", "8a", 0.125, 0.125, 0.125], ["O", "48f", 0.4171, 0.125, 0.125]], "relaxed_in": "r²SCAN+U (U = 1 eV on Ce)", "starting_structure": "a calculated one from the Materials Project"}, "ground_state": {"method": "r²SCAN+U", "program": "dft", "energy_above_hull_meV_per_atom": 0, "magnetic_order": "ferromagnetic", "kind_of_order_is_decided_in_this_method": false}, "notes_on_the_results": {"notes": ["The slab of (3 3 1) gave no values. A run needed more time or memory than it was given.", "The remaining notes are on the crystal's structure and ground state.", "The magnetic order is undecided, since the lowest states are too close to rank with confidence.", "An order of the f orbitals shifts atoms by up to 0.01 Å, which is averaged out in the structure that is given."]}, "run_times": {"this_calculation": ["The learned potential PET-OMat, first guess at the structure, which DFT may not use (22 atoms): 7 s on 4 vCPUs (AMD EPYC).", "The learned potential PET-OMat, screening and relaxations of candidate slabs, 5 runs: from 7 s (at most 96 atoms) to 5.2 min (at most 200 atoms, 4 faces) on 16 vCPUs, summing to 12 min.", "r²SCAN+U single point, with its SCF unconverged, 2 runs (66 atoms, 9 k-points, spin-polarised, cell with vacuum): 3.9 to 4.9 h each on 16 vCPUs.", "r²SCAN+U single point, with its SCF unconverged, 6 runs (spin-polarised, cell with vacuum): from 13 min (110 atoms, 6 k-points) to 3.0 h (66 atoms, 64 k-points) on 32 vCPUs, summing to 6.7 h.", "r²SCAN+U single point (66 atoms, 9 k-points, spin-polarised, cell with vacuum): 52 min on 32 vCPUs (Intel Xeon).", "r²SCAN+U single point (22 atoms, 36 k-points, spin-polarised): 93 s on 4 vCPUs (AMD EPYC).", "r²SCAN+U single point, out of memory, 3 runs (spin-polarised, cell with vacuum): from 2 s (66 atoms, 64 k-points) to 15 s (176 atoms, 6 k-points) on 32 vCPUs, summing to 29 s.", "r²SCAN+U single point, out of memory, 2 runs (110 atoms, 6 k-points, spin-polarised, cell with vacuum): 2 s each on 16 vCPUs (AMD EPYC).", "r²SCAN+U single point with band energies (22 atoms, 3×3×3 k-mesh, bands at 1 k-point, spin-polarised): 37 s on 4 vCPUs (AMD EPYC).", "HSE06 single point with band energies (22 atoms, 3×3×3 k-mesh, bands at 2 k-points, spin-polarised): 49 min on 16 vCPUs (AMD EPYC).", "Together these used 399 vCPU-hours."]}}